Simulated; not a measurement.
{"formula": "Rb2LiVI6", "space_group": "C2/m", "property": "electric field gradients and quadrupole couplings", "method": {"name": "r²SCAN+U+rVV10 (U = 1 eV on V)", "program": "dft", "known_error": "In our tests on 74 crystals, none a known magnet or with a U, 83 quadrupole couplings lay typically 10% from the measured ones, but small ones can be far off, and in four salts with nearly degenerate d orbitals Fe's Mössbauer splittings were mostly 1.6 to 3 times too large."}, "notes": ["The gradients are for atoms at rest. Vzz is the tensor's principal value of largest size. A coupling is the size of eQVzz/h, for the isotope's tabulated quadrupole moment Q (Stone, IAEA, INDC(NDS)-0833, 2021). A site's number counts its element's sites in the structure's order.", "Spin–orbit coupling is left out, which can move the gradients at and beside I. In our tests it moved some heavy elements' by next to nothing, and Bi's in Bi₂Se₃ by over half.", "The gradients are those of the magnetic state, whose order, uneven filling of the orbitals or slight distortion can give a site a gradient or an asymmetry that the structure's symmetry forbids. Where it makes a site's atoms differ, the largest is given. An NQR line leaves out the hyperfine field of that order, which would split it.", "The remaining notes are on the crystal's structure and ground state.", "In our tests on five chlorides and bromides, the gap in r²SCAN with a U was up to 1.5 eV too narrow.", "With spin–orbit coupling a gap in r²SCAN+U+rVV10 is usually too narrow, so it needn't be nearer the real one than the gap without.", "r²SCAN+U+rVV10 can choose the wrong magnetic order, or give one to a crystal that really has none."], "caution": "The crystal's structure or ground state is in some doubt; see the notes after the results.", "structure": {"cell": {"a": 13.736, "b": 8.005, "c": 8.257, "beta": 125.86}, "sites": [["Rb", "4i", 0.2514, 0, 0.7513], ["Li", "2a", 0, 0, 0], ["V", "2d", 0, 0.5, 0.5], ["I", "4i", 0.255, 0, 0.1895], ["I", "8j", 0.0357, 0.2553, 0.2994]], "relaxed_in": "r²SCAN+U+rVV10 (U = 1 eV on V)", "starting_structure": "a calculated one from the Alexandria database"}, "values": {"sites": {"Rb": {"Vzz_1e21_V_per_m2": -1.29, "asymmetry": 0.54, "isotope": "87Rb", "quadrupole_coupling_size_MHz": 4.16, "highest_NQR_line_MHz": 2.18}, "Li": {"Vzz_1e21_V_per_m2": -0.036, "asymmetry": 0.01, "isotope": "7Li", "quadrupole_coupling_size_MHz": 0.035, "highest_NQR_line_MHz": 0.017}, "V": {"Vzz_1e21_V_per_m2": 6.71, "asymmetry": 0.24, "isotope": "51V", "quadrupole_coupling_size_MHz": 8.43, "highest_NQR_line_MHz": 1.8}, "I1": {"Vzz_1e21_V_per_m2": 33.6, "asymmetry": 0.11, "Vzz_axis": "towards a neighbouring V", "isotope": "127I", "quadrupole_coupling_size_MHz": 559, "highest_NQR_line_MHz": 167}, "I2": {"Vzz_1e21_V_per_m2": 33.5, "asymmetry": 0.16, "Vzz_axis": "towards a neighbouring V", "isotope": "127I", "quadrupole_coupling_size_MHz": 558, "highest_NQR_line_MHz": 167}}}, "ground_state": {"method": "r²SCAN+U+rVV10", "program": "dft", "energy_above_hull_meV_per_atom": 36, "magnetic_order": "antiferromagnetic", "kind_of_order_is_decided_in_this_method": false}, "notes_on_the_results": {"notes": ["By Löwdin's projections, I1's p orbital along the axis of Vzz holds 1.70 electrons, and the two across it 1.92 each on average; I2's p orbital along the axis of Vzz holds 1.70 electrons, and the two across it 1.92 each on average. These counts move charge from anions to cations, so they compare only between sites with like neighbours, and to about 0.03 electron. In our tests such counts followed large changes of a gradient, but not always those of about 10%.", "The remaining notes are on the crystal's structure and ground state.", "The magnetic order is undecided, since the lowest states are too close to rank with confidence. The spins lie 7.9 Å or more apart and hardly couple, so they would be paramagnetic at all but the lowest temperatures.", "The electrons with a U may settle in several states, and this is the lowest that a search found in this cell.", "The ground state's band edges weren't searched for again with spin–orbit coupling, so its gap with that may be too wide."]}, "run_times": {"this_property": ["r²SCAN+U+rVV10 single point with electric field gradients (20 atoms, 60 k-points, spin-polarised): 54 s on 16 vCPUs (Intel Xeon).", "r²SCAN+U+rVV10 single point (20 atoms, 60 k-points, spin-polarised): 40 s on 16 vCPUs (AMD EPYC).", "Together these used 25 vCPU-minutes."]}}